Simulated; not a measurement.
{"formula": "Ti2N", "space_group": "I4_1/amd", "property": "surface energy and work function", "of": {"face": "(1 0 1)", "termination": "Ti, with TiN at 0.90 Å beneath it as cut"}, "method": {"name": "r²SCAN on a slab", "program": "dft", "known_error": "In our r²SCAN tests, work functions were 0.2 eV too low on average and up to 0.7 (37 faces of 16 crystals), and five elements' mean surface energies within 21% of measurement; compounds' are untested."}, "notes": ["The surface stress is rough: in our test on one face of a metal, it went from 0.8 to 1.9 N/m with the mesh and the thickness.", "The cut breaks 49.6 Ti–Ti (2.79 to 3.28 Å) and 9.9 Ti–N (2.07 Å) bonds per nm², for the two new faces together.", "The slab is bare and stoichiometric. A learned potential (PET-OMat) chose its cut and starting positions, from which r²SCAN relaxed it. A reconstruction may have been missed, and no other thickness was tried.", "The remaining notes are on the crystal's structure and ground state.", "A real form can lie above another if it is made at high pressure or temperature. DFT can also misrank two forms, as r²SCAN puts rutile above anatase, and hcp Co above bcc."], "caution": "The crystal's structure or ground state is in some doubt; see the notes after the results.", "values": {"surface_energy_J_per_m2": 2.62, "work_function_eV": 2.85, "tensile_surface_stress_averaged_over_directions_N_per_m": 0.8, "outer_atoms_move_out_from_slab_middle_A": {"Ti": -0.12}}, "structure": {"origin_choice": 2, "cell": {"a": 4.128, "c": 8.856}, "sites": [["Ti", "8e", 0, 0.25, 0.1061], ["N", "4a", 0, 0.75, 0.125]], "relaxed_in": "r²SCAN", "starting_structure": "a measured one from the Crystallography Open Database", "slab": {"atoms": 24, "thickness_A": 15.0, "surface_cell": {"a": 4.13, "b": 5.3, "gamma": 112.9}}}, "ground_state": {"method": "r²SCAN", "program": "dft", "energy_above_hull_meV_per_atom": 16, "magnetic_order": "none"}, "notes_on_the_results": {"notes": ["The remaining notes are on the crystal's structure and ground state.", "The crystal lies 16 meV per atom above another structure of this formula, a measured one (COD 1100031) in space group P4_2/mnm."]}, "run_times": {"this_property": ["The learned potential PET-OMat, first guess at the structure, which DFT may not use (6 atoms): 7 s on 4 vCPUs (AMD EPYC).", "The learned potential PET-OMat, screening and relaxations of candidate slabs, 4 runs (at most 112 atoms): from 24 s (1 face) to 2.2 min (12 faces) on 16 vCPUs, summing to 3.8 min.", "r²SCAN relaxation in a fixed cell, 4 runs (cell with vacuum): from 22 s (24 atoms, 81 k-points, 5 steps) to 72 s (60 atoms, 35 k-points, 5 steps) on 16 vCPUs (AMD EPYC), summing to 2.6 min.", "r²SCAN single point, 5 runs: from 20 s (24 atoms, 196 k-points, cell with vacuum) to 74 s (60 atoms, 70 k-points, cell with vacuum) on 16 vCPUs (AMD EPYC), summing to 3.5 min.", "r²SCAN single point, 3 runs (6 atoms): from 25 s (2,940 k-points) to 31 s (3,528 k-points) on 4 vCPUs (AMD EPYC), summing to 82 s.", "Together these used 2.7 vCPU-hours.", "These runs were for 4 cuts of its faces together."]}}